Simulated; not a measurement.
{"formula": "YMg2Au2", "space_group": "P2_1/m", "property": "optical response and colour of a metal", "method": {"name": "r²SCAN", "program": "dft", "known_error": "In our tests on 21 metals, its reflectance near 633 nm missed the measured one by 4 percentage points in the median, but by 19 to 28 in copper, TiN and AuAl₂, and in an earlier test by 38 in VN."}, "notes": ["The spectrum is that of independent particles, without local fields or spin–orbit coupling. The free electrons' damping isn't calculated, but taken as 0.1 eV. The transitions between bands are smeared by 0.1 eV, and their lifetimes, which would smooth peaks and dips, are left out.", "A reflectance is a flat surface's at normal incidence, and the colour is that of its mirror reflection in daylight. They and ε are means over polarisations. The film is free-standing and has that mean ε, and the sunlight is AM1.5G. The sphere is far smaller than the wavelength, and a value for a range is a mean over photon energy.", "r²SCAN puts the filled d bands of Au too high, so any transitions from them begin too low, in a true metal by some tenths of an eV.", "The lowest plasmon is taken as the first energy at which ε₁ rises through zero with an ε₂ under 2, or under 5 if that zero is sharp. The strongest peak of energy loss can lie far higher. Over 8 eV ε₁ often grazes zero, so the plasmon can be many eV wide, and another zero could have counted. Its energy hasn't been tested against measurement."], "caution": "The crystal's structure or ground state is in some doubt; see the notes after the results.", "structure": {"cell": {"a": 5.138, "b": 4.822, "c": 9.118, "beta": 111.5}, "sites": [["Y", "2e", 0.1218, 0.25, 0.2921], ["Mg", "2e", 0.4097, 0.25, 1.0465], ["Mg", "2e", 0.3633, 0.25, 0.6753], ["Au", "2e", 0.8369, 0.25, 0.9273], ["Au", "2e", 0.7608, 0.25, 0.4853]], "relaxed_in": "r²SCAN", "starting_structure": "a calculated one from the Alexandria database"}, "values": {"unscreened_plasma_energy_of_free_electrons_eV": 4.2, "least_unscreened_plasma_energy_over_polarisations_eV": 3.76, "polarisation_of_plasmon_and_onset": "in the direction in which the crystal conducts best", "lowest_plasmon_eV": 11.22, "interband_onset_eV": null, "reflectance_percent": {"450 nm": 53, "550 nm": 57, "633 nm": 63, "650 nm": 64}, "permittivity_at_633_nm": {"ε1": -8.9, "ε2": 13}, "interband_ε2": {"0.5 eV": 118, "0.75 eV": 57, "1 eV": 33, "1.25 eV": 22, "1.5 eV": 18, "2 eV": 13, "3 eV": 8.4, "5 eV": 5.6}, "plasmonic_quality_−ε1/ε2_at_633_nm": 0.66, "colour_CIELAB": {"L*": 81, "a*": 3, "b*": 4, "C*": 5}, "sunlight_absorbed_by_an_opaque_piece_percent": 33, "daylight_through_a_10_nm_film_percent": 34, "width_of_hyperbolic_range_eV": 0.0, "absorption_of_a_small_sphere_in_water_um2_per_um3": {"400 to 700 nm": 24, "700 to 1350 nm": 4.9}, "mean_interband_ε2_from_800_to_2500_nm": 43}, "ground_state": {"method": "r²SCAN", "program": "dft", "energy_above_hull_meV_per_atom": 57, "magnetic_order": "none"}, "notes_on_the_results": {"notes": ["The free electrons' plasma energy is 4.20 eV (4.6 along b, 4.2 nearly perpendicular to the bc plane and 3.8 at 8° from c). The plasmon is given for light polarised in the direction in which the crystal conducts best. That polarisation's ε₁ first rises through zero at 4.07 eV, but with an ε₂ of 5.1 that is too damped to count as a plasmon. The lowest zero that is sharp, or has little loss, is the plasmon at 11.22 eV.", "For light polarised in the direction in which the crystal conducts best, the ε₂ of the transitions between bands is already over 1 at 0.3 eV, the lowest energy that is looked at, so no onset is given. A clear window, in which it stays under 1 just above the plasmon, is looked for only where the plasmon lies under 5 eV.", "At 633 nm, depending on the polarisation, the reflectance runs from 62 to 66%, a contrast of 5 points by the unrounded values.", "The absorption of a small sphere of it in water has no strong, clear peak between 0.5 and 5 eV, but rises to 78 μm² per μm³ by 5 eV. The sphere's plasmon needs ε₁ near −3.5 and a small ε₂.", "From 4.07 eV to 4.75 eV, ε₁ is negative for one polarisation and positive for another. But to count as hyperbolic it has to be larger in size than ε₂ in both, and no such range is 0.05 eV wide. Within that stretch it comes nearest at 4.20 eV, where ε is −2.0 + 5.7i at 3° from a and 0.97 + 6.0i along b.", "The remaining notes are on the crystal's structure and ground state.", "The crystal's relaxation moved far from the starting structure."]}, "run_times": {"this_property": ["r²SCAN single point with independent-particle optics (10 atoms, 280 k-points, 140-point k-mesh for the optics, 141 bands, k·p interpolation between the k-points): 1.9 min on 4 vCPUs (Intel Xeon)."]}}